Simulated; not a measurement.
{"formula": "BaTi2O5", "space_group": "Pnma", "property": "Raman spectrum", "method": {"name": "harmonic modes at Γ, from force constants, Born charges and Raman tensors by perturbation theory in r²SCAN, with Placzek's formula for a powder's areas at 532 nm and 300 K, off resonance", "program": "The DFT code, with our own scripts for the modes, their symmetries and their areas", "known_error": "In our tests on 40 insulators, half of 110 measured Raman lines were met within 1.4%, and nine in ten within 7%; the line of largest area was the one that is measured strongest in 8 of 10 crystals (whose spectra we took from memory), and no efficiency was set against a measured one."}, "notes": ["Strongest means of largest area. Widths aren't calculated, and a narrow line may stand taller.", "Only a few kinds of bond are examined in naming a mode's motion, so it may also stretch others.", "The remaining notes are on the crystal's structure and ground state.", "In a wide-gap oxide of Ti, V, Nb, Ta, Mo or W, the gap in r²SCAN is typically 0 to 15% below the measured edge of absorption, by our tests."], "structure": {"cell": {"a": 10.304, "b": 3.919, "c": 10.913}, "sites": [["Ba", "4c", 0.05, 0.25, 0.177], ["Ti", "4c", 0.1468, 0.25, 0.5923], ["Ti", "4c", 0.2662, 0.25, 0.8974], ["O", "4c", 0.0996, 0.25, 0.9246], ["O", "4c", 0.1992, 0.25, 0.417], ["O", "4c", 0.2654, 0.25, 0.7201], ["O", "4c", 0.3258, 0.25, 0.0694], ["O", "4c", 0.4893, 0.25, 0.8508]], "relaxed_in": "r²SCAN", "starting_structure": "a calculated one from the Materials Project"}, "values": {"lines_allowed_by_symmetry": 48, "strongest_line_cm-1": 800, "strongest_line_percent_of_area": 18, "strongest_line_efficiency_1e-9_per_cm_per_sr": 500, "total_efficiency_1e-9_per_cm_per_sr": 2800, "lines": [{"frequency_cm-1": 68, "symmetry": "B2g", "area_percent_of_strongest": 6, "kinetic_energy_and_motion": "Ba 82%"}, {"frequency_cm-1": 69, "symmetry": "Ag", "area_percent_of_strongest": 35, "kinetic_energy_and_motion": "Ba 62%, Ti 20%, O 18%"}, {"frequency_cm-1": 76, "symmetry": "Ag", "area_percent_of_strongest": 12, "kinetic_energy_and_motion": "Ba 90%"}, {"frequency_cm-1": 90, "symmetry": "B1g", "area_percent_of_strongest": 2, "kinetic_energy_and_motion": "Ba 93%"}, {"frequency_cm-1": 95, "symmetry": "B3g", "area_percent_of_strongest": "<1", "kinetic_energy_and_motion": "Ba 97%"}, {"frequency_cm-1": 108, "symmetry": "Ag", "area_percent_of_strongest": 2, "kinetic_energy_and_motion": "Ti 57%, O 42%"}, {"frequency_cm-1": 112, "symmetry": "B2g", "area_percent_of_strongest": 8, "kinetic_energy_and_motion": "Ba 95%"}, {"frequency_cm-1": 117, "symmetry": "B3g", "area_percent_of_strongest": "<1", "kinetic_energy_and_motion": "Ti 73%, O 26%"}, {"frequency_cm-1": 137, "symmetry": "B2g", "area_percent_of_strongest": "<1", "kinetic_energy_and_motion": "Ti 46%, O 45%"}, {"frequency_cm-1": 139, "symmetry": "B1g", "area_percent_of_strongest": "<1", "kinetic_energy_and_motion": "Ti 86%"}, {"frequency_cm-1": 140, "symmetry": "Ag", "area_percent_of_strongest": 5, "kinetic_energy_and_motion": "O 48%, Ba 28%, Ti 24%"}, {"frequency_cm-1": 155, "symmetry": "Ag", "area_percent_of_strongest": 9, "kinetic_energy_and_motion": "O 49%, Ti 35%, Ba 16%"}, {"frequency_cm-1": 175, "symmetry": "B2g", "area_percent_of_strongest": 2, "kinetic_energy_and_motion": "O 55%, Ti 37%"}, {"frequency_cm-1": 193, "symmetry": "B3g", "area_percent_of_strongest": 48, "kinetic_energy_and_motion": "Ti 85%"}, {"frequency_cm-1": 195, "symmetry": "B1g", "area_percent_of_strongest": 21, "kinetic_energy_and_motion": "Ti 80%"}, {"frequency_cm-1": 199, "symmetry": "B2g", "area_percent_of_strongest": "<1", "kinetic_energy_and_motion": "O 60%, Ti 38%"}, {"frequency_cm-1": 228, "symmetry": "B2g", "area_percent_of_strongest": 3, "kinetic_energy_and_motion": "O 77%, Ti 22%"}, {"frequency_cm-1": 233, "symmetry": "Ag", "area_percent_of_strongest": 39, "kinetic_energy_and_motion": "O 80%, Ti 20%"}, {"frequency_cm-1": 253, "symmetry": "B2g", "area_percent_of_strongest": 1, "kinetic_energy_and_motion": "O 69%, Ti 30%"}, {"frequency_cm-1": 265, "symmetry": "B3g", "area_percent_of_strongest": 11, "kinetic_energy_and_motion": "O 84%"}, {"frequency_cm-1": 269, "symmetry": "Ag", "area_percent_of_strongest": 13, "kinetic_energy_and_motion": "O 88%"}, {"frequency_cm-1": 283, "symmetry": "B1g", "area_percent_of_strongest": 63, "kinetic_energy_and_motion": "O 88%"}, {"frequency_cm-1": 288, "symmetry": "B3g", "area_percent_of_strongest": 13, "kinetic_energy_and_motion": "O 82%, Ti 18%"}, {"frequency_cm-1": 288, "symmetry": "Ag", "area_percent_of_strongest": 7, "kinetic_energy_and_motion": "O 81%, Ti 18%"}, {"frequency_cm-1": 292, "symmetry": "B1g", "area_percent_of_strongest": 10, "kinetic_energy_and_motion": "O 91%"}, {"frequency_cm-1": 302, "symmetry": "B3g", "area_percent_of_strongest": 6, "kinetic_energy_and_motion": "O 93%"}, {"frequency_cm-1": 305, "symmetry": "B1g", "area_percent_of_strongest": "<1", "kinetic_energy_and_motion": "O 97%"}, {"frequency_cm-1": 308, "symmetry": "B2g", "area_percent_of_strongest": "<1", "kinetic_energy_and_motion": "O 70%, Ti 29%"}, {"frequency_cm-1": 355, "symmetry": "B2g", "area_percent_of_strongest": 12, "kinetic_energy_and_motion": "O 65%, Ti 35%"}, {"frequency_cm-1": 387, "symmetry": "Ag", "area_percent_of_strongest": 12, "kinetic_energy_and_motion": "O 54%, Ti 45%"}, {"frequency_cm-1": 395, "symmetry": "B1g", "area_percent_of_strongest": "<1", "kinetic_energy_and_motion": "O 94%; stretches Ti–O"}, {"frequency_cm-1": 397, "symmetry": "Ag", "area_percent_of_strongest": 2, "kinetic_energy_and_motion": "O 78%, Ti 21%"}, {"frequency_cm-1": 410, "symmetry": "B2g", "area_percent_of_strongest": "<1", "kinetic_energy_and_motion": "O 85%, Ti 15%"}, {"frequency_cm-1": 422, "symmetry": "B3g", "area_percent_of_strongest": 3, "kinetic_energy_and_motion": "O 97%; stretches Ti–O"}, {"frequency_cm-1": 443, "symmetry": "Ag", "area_percent_of_strongest": 9, "kinetic_energy_and_motion": "O 75%, Ti 25%; stretches Ti–O"}, {"frequency_cm-1": 463, "symmetry": "B2g", "area_percent_of_strongest": 4, "kinetic_energy_and_motion": "O 63%, Ti 37%"}, {"frequency_cm-1": 488, "symmetry": "Ag", "area_percent_of_strongest": 11, "kinetic_energy_and_motion": "O 51%, Ti 49%; stretches Ti–O"}, {"frequency_cm-1": 510, "symmetry": "B2g", "area_percent_of_strongest": 2, "kinetic_energy_and_motion": "O 91%; stretches Ti–O"}, {"frequency_cm-1": 513, "symmetry": "Ag", "area_percent_of_strongest": 20, "kinetic_energy_and_motion": "O 94%; stretches Ti–O"}, {"frequency_cm-1": 571, "symmetry": "B3g", "area_percent_of_strongest": 24, "kinetic_energy_and_motion": "O 100%; stretches Ti–O"}, {"frequency_cm-1": 575, "symmetry": "B1g", "area_percent_of_strongest": 16, "kinetic_energy_and_motion": "O 100%; stretches Ti–O"}, {"frequency_cm-1": 602, "symmetry": "B2g", "area_percent_of_strongest": "<1", "kinetic_energy_and_motion": "O 71%, Ti 28%; stretches Ti–O"}, {"frequency_cm-1": 686, "symmetry": "Ag", "area_percent_of_strongest": 9, "kinetic_energy_and_motion": "O 75%, Ti 25%; stretches Ti–O"}, {"frequency_cm-1": 718, "symmetry": "B2g", "area_percent_of_strongest": 1, "kinetic_energy_and_motion": "O 76%, Ti 23%; stretches Ti–O"}, {"frequency_cm-1": 800, "symmetry": "Ag", "area_percent_of_strongest": 100, "kinetic_energy_and_motion": "O 79%, Ti 21%; stretches Ti–O"}, {"frequency_cm-1": 823, "symmetry": "Ag", "area_percent_of_strongest": 6, "kinetic_energy_and_motion": "O 83%, Ti 17%; stretches Ti–O"}, {"frequency_cm-1": 827, "symmetry": "B2g", "area_percent_of_strongest": "<1", "kinetic_energy_and_motion": "O 83%, Ti 17%; stretches Ti–O"}, {"frequency_cm-1": 886, "symmetry": "B2g", "area_percent_of_strongest": "<1", "kinetic_energy_and_motion": "O 74%, Ti 26%; stretches Ti–O"}], "optical_modes_by_where_symmetry_allows_them": {"Raman": "16Ag + 8B1g + 16B2g + 8B3g", "infrared": "15B1u + 7B2u + 15B3u", "neither Raman nor infrared": "8Au"}, "mean_electronic_permittivity": 4.37}, "ground_state": {"method": "r²SCAN", "program": "dft", "energy_above_hull_meV_per_atom": 1, "magnetic_order": "none"}, "notes_on_the_results": {"notes": ["In the vibration at 800 cm⁻¹, with the largest move of an atom taken as 0.1 Å, the first-order changes of length include −0.01 to +0.13 Å for Ti–O (1.74 to 2.00 Å long, and changing most at 1.74) and −0.05 to 0.00 Å for Ba–O (2.73 to 3.07 Å long, and changing most at 2.73).", "For the three strongest lines, the sites with at least 15% of the kinetic energy are: O1 (61%) and Ti2 (17%) in the Ag line at 800 cm⁻¹; O1 (52%) and O5 (19%) in the B1g line at 283 cm⁻¹; Ti2 (43%) and Ti1 (42%) in the B3g line at 193 cm⁻¹. An element's sites are numbered in the structure's order.", "A separate calculation of its harmonic spectrum, by frozen waves, found no imaginary mode at its own wavevectors."]}, "run_times": {"this_property": ["r²SCAN DFPT Γ-point phonons, permittivity and Born charges with their ground state (32 atoms, 24 k-points, further k-points of its own for the field's response): 1.7 min on 16 vCPUs (AMD EPYC).", "r²SCAN DFPT Raman tensors and χ⁽²⁾ with their ground state (32 atoms, 6 k-points, 20-point k-mesh for the density and further k-points of its own for the field's response): 5.5 min on 16 vCPUs (Intel Xeon).", "Together these used 1.9 vCPU-hours."]}}